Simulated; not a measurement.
{"formula": "Zr6RhSb2", "space_group": "P-62m", "property": "plasma frequency and Fermi velocity", "method": {"name": "r²SCAN", "program": "The DFT code and BoltzTraP2 26.3.1", "known_error": "In our tests on 28 metals, its plasma frequencies missed the measured ones by 13% in the median and were mostly too high, most of all in the magnets Fe and FeSn, at 1.7 and 2.6 times the measured."}, "notes": ["BoltzTraP2 interpolated the bands from 247 irreducible k-points. The sums over the Fermi surface are at 300 K, without spin–orbit coupling. The plasma frequency is Drude's, unscreened. All electrons are taken to have one mean free path λ, which isn't calculated. Correlations that make electrons heavier are left out."], "values": {"plasma_frequency_eV": 3.33, "rms_fermi_velocity_1e5_m_per_s": 3.88, "resistivity_times_mean_free_path_1e-16_ohm_m2": 17.5, "lowest_plasma_frequency_eV": 2.06, "highest_plasma_frequency_eV": 4.99, "resistivity_times_mean_free_path_along_best_axis_1e-16_ohm_m2": 8.14, "resistivity_times_mean_free_path_along_worst_axis_1e-16_ohm_m2": 41.3}, "structure": {"cell": {"a": 7.875, "c": 3.648}, "sites": [["Zr", "3f", 0.4065, 0, 0], ["Zr", "3g", 0.7517, 0, 0.5], ["Rh", "1a", 0, 0, 0], ["Sb", "2d", "1/3", "2/3", 0.5]], "relaxed_in": "r²SCAN", "starting_structure": "a calculated one from the Open Quantum Materials Database"}, "ground_state": {"method": "r²SCAN", "program": "dft", "energy_above_hull_meV_per_atom": 0, "magnetic_order": "none"}, "notes_on_the_results": {"notes": ["The plasma frequency is 2.06 eV in the ab plane and 4.99 along c, with a root mean square of 3.33. On their own k-mesh, these sums have 0.61 states per eV and atom at the Fermi level.", "The resistivity times λ is 41.3 × 10⁻¹⁶ Ω m² in the ab plane and 8.14 along c, with a harmonic mean of 17.5."]}, "run_times": {"this_property": ["r²SCAN single point with band energies (9 atoms, 275 k-points, bands at 49 k-points): 20 s on 4 vCPUs (AMD EPYC).", "r²SCAN single point with band energies, 4 runs (9 atoms, 275 k-points): from 9 s (bands at 247 k-points) to 25 s (bands at 320 k-points) on 16 vCPUs (AMD EPYC), summing to 70 s.", "BoltzTraP2, band interpolation and Boltzmann transport, 3 runs (9 atoms): from 4 s (8 bands, 49 irreducible k-points) to 5 s (8 bands, 247 irreducible k-points) on 4 vCPUs (AMD EPYC), summing to 13 s.", "Together these used 21 vCPU-minutes."]}}